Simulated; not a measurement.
{"property": "hyperfine couplings of a paramagnetic defect, as ESR and ENDOR would see them", "host": "rock-salt MgO", "formula": "MgO", "defect": "F on a site of O next to Sc on a site of Mg", "symbol": "F_O–Sc_Mg", "charge": 1, "spin_S": "1/2", "method": "Every coupling is calculated by DFT, and not measured, in the plane-wave PAW program VASP 6.6.1 (a patched build), with the tensors as in Szász, Hornos, Marsman and Gali (Phys. Rev. B 88, 075202). Each is under its method's name: the screened hybrid HSE06; DD-PBE0, an unscreened hybrid with a share of 1/ε∞ = 0.333 of exact exchange (with ε∞ from r²SCAN in our DFT code); the meta-GGA r²SCAN; or the GGA PBEsol. With less exact exchange a trapped carrier tends to spread further. The cell has 160 sites, on r²SCAN's lattice from our DFT code, with the Γ point alone, a cutoff of 405 eV and the PAW files F, Mg_pv, O and Sc_sv. The starting structure and the spin came from an earlier search over sites, shapes and spins, in r²SCAN and HSE06 in our DFT code. HSE06 relaxed it at that spin, aiming at forces under 0.05 eV/Å. Each method was then made self-consistent at that one structure and spin, from HSE06's orbitals. The contact term includes VASP's perturbative term for the core's polarisation at F, O and Sc, which VASP finds with a GGA's potential in every method. It leaves out the frozen core's polarisation at Mg. The calculation is scalar-relativistic, with no spin–orbit coupling, and so has no g shift and no orbital term. It has no vibrations either. Nuclear spins, moments and abundances are from EasySpin's table, after Stone (IAEA INDC(NDS)-0658 and 0650).", "lab_check": "Couplings of a host's own d metal, or of a guest like it, with spin in its d shell are hardly checked, and may be as poor as those of other transition metals. For transition-metal guests' own nuclei, the method missed its check against 28 measured couplings: HSE06's median error in a coupling's size was 39%, with 8 within 30%. DD-PBE0's was 39%, r²SCAN's 51% and PBEsol's 48%. Even the 16 d³ and d⁵ ions of V to Fe, which have little orbital moment, were all too small in size in HSE06, by 30 to 57%. The 5 d⁷ and d⁸ ions of Co, Ni and Cu, whose orbital term is left out, were all too large, by 15 to 216%. For nuclei other than transition-metal guests' own, the method passed its check against 73 measured couplings of 45 centres: HSE06's median error in a coupling's size was 7%, with 65 within 30%. DD-PBE0's was 7%, r²SCAN's 10% and PBEsol's 19%. HSE06's median error in 16 measured quadrupole couplings' sizes was 8%, and 58 of 71 centres had the point group of their source's model. Signs weren't checked, and many of the measured values were read from abstracts or from others' tables. Another 8 measured centres have no finished calculation.", "known_error": "In tests in HSE06 on a few centres, the largest coupling of the atom with the most spin changed by up to 7% in a cell twice as large (5 centres, in SiC, AlN, Si₃N₄ and HfO₂), by up to 3% with a higher cutoff and finer grids (9 centres), and by under 1% when relaxed further (10). In the first two of those tests, weaker couplings changed by up to 11% and 6%. All of those were at the Γ point. For five more centres in smaller cells of InGaZnO₄, In₂O₃ and ZnO, three of them at a mean-value point, the higher cutoff and finer grids changed none by over 4%. In narrower gaps the spin reaches further, and the errors are larger: for Se⁺ in Si, in PBEsol, 512 sites on a mesh changed the nearest Si's coupling by about 20%, and a weaker one by over a factor of two. Each PAW file was tested on a few small radicals or free ions, against all-electron X2C in PySCF in the same functional, with the coupling's operator by our own code. Each isotope below has VASP's error in a for the worst test with s-like spin, and for the worst with pure p or d spin, whose a comes from polarisation alone, where there was such a test. Those errors are percentages of the all-electron HSE06 value, and a positive one lies on the side away from zero. With p or d spin, much of r²SCAN's and PBEsol's difference from HSE06 in a is this error in the core's treatment, so b and the atoms' spins compare the functionals more fairly. The field gradients weren't tested in that way. Quadrupole couplings of B, Zn, Ga, Ge and In may be somewhat off. Searching 61 defects again, with three times the random moves, found a lower state at 7 of their 183 stable charges (4%).", "definitions": "Couplings are for H = S·A·I, with the state's whole spin S, and include the sign of the isotope's magnetic moment. The isotropic part a is the contact term. The axial part b is half of the dipolar principal value of largest size, so an axial tensor has a + 2b along its axis and a − b across it. At g = 2, 28.0 MHz splits a line by 1 mT. Vzz is the electric field gradient's principal value of largest size, and η is |Vxx − Vyy|/|Vzz|. In the methods other than HSE06, b and Vzz are from the principal values whose axes lie nearest to HSE06's. An atom's spin is the net spin, in electrons, of all the space that is nearer to it than to any other atom, so a vacancy's is shared among its neighbours. The parts by angular momentum are those within its PAW sphere, which misses much of a diffuse orbital and can take in some of a neighbour's. Places are in Å from the defect's middle. They and the axes are in the Cartesian frame of the primitive cell below. A small v is a vacancy.", "notes": ["Spin lies in the d shell of Sc. Except in high-spin d⁵ and octahedral d³, the missing orbital term can change its couplings by up to a factor of three, or even their sign."], "structure_in_HSE06": {"in_words": "One Sc lies on a 6-fold site of Mg, with 5 O at 2.12 to 2.20 Å and 1 F at 2.26 Å. One F lies on a 6-fold site of O, with 5 Mg at 2.08 to 2.24 Å and 1 Sc at 2.26 Å. Those two atoms are 2.26 Å apart.", "atoms_as_element_x_y_z_spin": ["Sc 0.00 0.00 1.13 0.76", "F 0.00 0.00 -1.13 0.04", "Mg 0.00 0.00 -3.21 0.00", "O -2.12 0.00 1.07 0.00", "O 2.12 0.00 1.07 0.00", "O 0.00 0.01 3.29 0.04", "O 0.00 -2.20 1.09 0.04", "O 0.00 2.21 1.10 0.04", "Mg 0.00 -2.23 -1.00 0.01", "Mg 2.23 0.00 -1.02 0.00", "Mg -2.23 0.00 -1.02 0.00", "Mg 0.00 2.23 -0.99 0.01", "O 0.00 -2.08 -3.08 0.00", "O 2.09 0.00 -3.08 0.00", "O -2.08 0.00 -3.08 0.00", "O 0.00 2.09 -3.08 0.00", "O 2.08 -2.07 -0.99 0.00", "O -2.08 -2.07 -0.99 0.00"]}, "spin_on_all_atoms_by_element": {"HSE06": {"F": 0.04, "Mg": 0.06, "O": 0.14, "Sc": 0.76}, "DD-PBE0": {"F": 0.04, "Mg": 0.05, "O": 0.14, "Sc": 0.77}, "r²SCAN": {"F": 0.04, "Mg": 0.06, "O": 0.15, "Sc": 0.74}, "PBEsol": {"F": 0.04, "Mg": 0.23, "O": 0.23, "Sc": 0.5}}, "isotopes": {"⁴⁵Sc": {"I": "7/2", "γ/2π_MHz/T": 10.359, "Q_barn": -0.22, "natural_abundance_percent": 100.0, "tests_on_radicals": {"with pure d spin": {"all_electron_a_in_HSE06_MHz": -230, "VASP's_error_percent": {"HSE06": 3, "r²SCAN": -24, "PBEsol": 4}}, "with s-like spin": {"all_electron_a_in_HSE06_MHz": 1569, "VASP's_error_percent": {"HSE06": -4, "r²SCAN": 1, "PBEsol": -4}}, "VASP's_error_in_b_in_HSE06_percent": 13}}, "¹⁹F": {"I": "1/2", "γ/2π_MHz/T": 40.078, "natural_abundance_percent": 100.0, "tests_on_radicals": {"with s-like spin": {"all_electron_a_in_HSE06_MHz": 999, "VASP's_error_percent": {"HSE06": -1, "r²SCAN": 7, "PBEsol": 0}}, "with pure p spin": {"all_electron_a_in_HSE06_MHz": 153, "VASP's_error_percent": {"HSE06": 32, "r²SCAN": 205, "PBEsol": 59}}, "VASP's_error_in_b_in_HSE06_percent": 1}}, "¹⁷O": {"I": "5/2", "γ/2π_MHz/T": -5.774, "Q_barn": -0.0256, "natural_abundance_percent": 0.038, "tests_on_radicals": {"with s-like spin": {"all_electron_a_in_HSE06_MHz": -275, "VASP's_error_percent": {"HSE06": 3, "r²SCAN": 15, "PBEsol": 6}}, "with pure p spin": {"all_electron_a_in_HSE06_MHz": -58.8, "VASP's_error_percent": {"HSE06": 5, "r²SCAN": 69, "PBEsol": 19}}, "VASP's_error_in_b_in_HSE06_percent": 2}}, "²⁵Mg": {"I": "5/2", "γ/2π_MHz/T": -2.608, "Q_barn": 0.199, "natural_abundance_percent": 10.0, "tests_on_radicals": {"with s-like spin": {"all_electron_a_in_HSE06_MHz": -177, "VASP's_error_percent": {"HSE06": 0, "r²SCAN": -6, "PBEsol": 0}}, "VASP's_error_in_b_in_HSE06_percent": 1}}}, "about_the_shells": "No symmetry was imposed on the runs. The approximate point group has those of the crystal's operations that keep the nearby atoms within 0.07 Å (0.2 Å in a flexible network, if its bonds match), and the main spins and their couplings within 15%, in HSE06 or on a mesh if one was run. Spins and tensors are averaged over it, since the supercell and its k-point often have less symmetry than the defect. Where they split like nuclei by more than that, the group found is too low. A shell is the nuclei of one element that lie about as far from the defect's middle and whose principal values match within about 5% of the largest, by symmetry or by chance. Its values are their mean, and its place, neighbours and axis are those of one of them. Only the defect's own atoms, those with the most spin and the most strongly coupled are given, and none that lies nearly as close to the defect's image in the next cell. The values are for one frozen structure, whose spin can be gathered on fewer atoms than ESR finds. A real centre that hops or tunnels between like distortions shows their average, and one on another of the host's sites may differ.", "approximate_point_group": "C2v", "shells": [{"nucleus": "⁴⁵Sc", "count": 1, "role": "the defect's own and the one with the most spin in HSE06", "place_Å": "0.00 0.00 1.13", "neighbours": "5 O at 2.12 to 2.20 Å and 1 F at 2.26 Å", "spin_on_each_atom": {"HSE06": 0.757, "DD-PBE0": 0.765, "r²SCAN": 0.744, "PBEsol": 0.503}, "spin_in_its_sphere_in_HSE06": {"s": 0.006, "p": 0.006, "d": 0.758}, "isotropic_a_MHz": {"HSE06": -139, "DD-PBE0": -147, "r²SCAN": -95.4}, "core's_part_of_a_in_HSE06_MHz": -152, "axial_b_MHz": {"HSE06": -41.5, "DD-PBE0": -42.1, "r²SCAN": -38.3, "PBEsol": -28.0}, "principal_values_in_HSE06_MHz": [-222, -98.7, -96.8], "axis_of_b_in_HSE06": "1.00 0.00 0.00", "quadrupole_coupling_eQVzz/h_MHz": {"HSE06": -13.4, "DD-PBE0": -13.5, "r²SCAN": -14.4, "PBEsol": -16.9}, "η_in_HSE06": 1.0}, {"nucleus": "¹⁹F", "count": 1, "role": "the defect's own", "place_Å": "0.00 0.00 -1.13", "from_the_nearest_atom_with_the_most_spin_Å": 2.26, "neighbours": "5 Mg at 2.08 to 2.24 Å and 1 Sc at 2.26 Å", "spin_on_each_atom": {"HSE06": 0.042, "DD-PBE0": 0.041, "r²SCAN": 0.044, "PBEsol": 0.038}, "spin_in_its_sphere_in_HSE06": {"p": 0.008}, "isotropic_a_MHz": {"HSE06": 8.06, "DD-PBE0": 8.32, "r²SCAN": 47.2, "PBEsol": 259}, "core's_part_of_a_in_HSE06_MHz": -15.9, "axial_b_MHz": {"HSE06": 31.4, "DD-PBE0": 30.3, "r²SCAN": 32.0, "PBEsol": 21.6}, "principal_values_in_HSE06_MHz": [70.8, -24.5, -22.1], "axis_of_b_in_HSE06": "0.00 1.00 0.00"}, {"nucleus": "¹⁷O", "count": 2, "place_Å": "0.00 -2.20 1.09", "from_the_nearest_atom_with_the_most_spin_Å": 2.2, "neighbours": "5 Mg at 2.04 to 2.13 Å and 1 Sc at 2.20 Å", "spin_on_each_atom": {"HSE06": 0.042, "DD-PBE0": 0.042, "r²SCAN": 0.044, "PBEsol": 0.031}, "spin_in_its_sphere_in_HSE06": {"p": 0.012}, "isotropic_a_MHz": {"HSE06": 0.33, "DD-PBE0": -0.01, "r²SCAN": -4.89, "PBEsol": -13.3}, "core's_part_of_a_in_HSE06_MHz": 2.44, "axial_b_MHz": {"HSE06": -4.78, "DD-PBE0": -4.73, "r²SCAN": -4.78, "PBEsol": -3.33}, "principal_values_in_HSE06_MHz": [-9.23, 5.39, 4.82], "axis_of_b_in_HSE06": "0.00 -0.07 1.00", "quadrupole_coupling_eQVzz/h_MHz": {"HSE06": -0.49, "DD-PBE0": -0.49, "r²SCAN": -0.5, "PBEsol": -0.19}, "η_in_HSE06": 0.2}, {"nucleus": "¹⁷O", "count": 1, "place_Å": "0.00 0.01 3.29", "from_the_nearest_atom_with_the_most_spin_Å": 2.16, "neighbours": "5 Mg at 2.04 to 2.12 Å and 1 Sc at 2.16 Å", "spin_on_each_atom": {"HSE06": 0.039, "DD-PBE0": 0.039, "r²SCAN": 0.04, "PBEsol": 0.029}, "spin_in_its_sphere_in_HSE06": {"p": 0.011}, "isotropic_a_MHz": {"HSE06": 1.27, "DD-PBE0": 0.88, "r²SCAN": -3.31, "PBEsol": -13.6}, "core's_part_of_a_in_HSE06_MHz": 2.28, "axial_b_MHz": {"HSE06": -4.53, "DD-PBE0": -4.5, "r²SCAN": -4.45, "PBEsol": -3.2}, "principal_values_in_HSE06_MHz": [-7.8, 5.93, 5.67], "axis_of_b_in_HSE06": "0.00 1.00 0.00", "quadrupole_coupling_eQVzz/h_MHz": {"HSE06": -0.71, "DD-PBE0": -0.72, "r²SCAN": -0.72, "PBEsol": -0.4}, "η_in_HSE06": 0.08}, {"nucleus": "¹⁷O", "count": 2, "place_Å": "2.12 0.00 1.07", "from_the_nearest_atom_with_the_most_spin_Å": 2.12, "neighbours": "5 Mg at 2.10 to 2.17 Å and 1 Sc at 2.12 Å", "spin_on_each_atom": {"HSE06": 0.002, "DD-PBE0": 0.002, "r²SCAN": 0.002, "PBEsol": 0.003}, "spin_in_its_sphere_in_HSE06": {"p": -0.006}, "isotropic_a_MHz": {"HSE06": 1.69, "DD-PBE0": 1.85, "r²SCAN": 1.36, "PBEsol": -12.6}, "core's_part_of_a_in_HSE06_MHz": -0.99, "axial_b_MHz": {"HSE06": -0.53, "DD-PBE0": -0.54, "r²SCAN": -0.41, "PBEsol": -0.34}, "principal_values_in_HSE06_MHz": [2.32, 2.11, 0.64], "axis_of_b_in_HSE06": "1.00 0.00 -0.10", "quadrupole_coupling_eQVzz/h_MHz": {"HSE06": 0.86, "DD-PBE0": 0.88, "r²SCAN": 0.86, "PBEsol": 0.64}, "η_in_HSE06": 0.56}, {"nucleus": "¹⁷O", "count": 4, "place_Å": "-2.08 -2.07 -0.99", "from_the_nearest_atom_with_the_most_spin_Å": 3.63, "neighbours": "6 Mg at 2.08 to 2.15 Å", "spin_on_each_atom": {"HSE06": 0.002, "DD-PBE0": 0.002, "r²SCAN": 0.002, "PBEsol": 0.004}, "isotropic_a_MHz": {"HSE06": -1.11, "DD-PBE0": -0.93, "r²SCAN": -1.92, "PBEsol": -15.8}, "core's_part_of_a_in_HSE06_MHz": 0.06, "axial_b_MHz": {"HSE06": -0.32, "DD-PBE0": -0.32, "r²SCAN": -0.37, "PBEsol": -0.23}, "principal_values_in_HSE06_MHz": [-1.76, -0.8, -0.77], "axis_of_b_in_HSE06": "0.50 0.68 0.54", "quadrupole_coupling_eQVzz/h_MHz": {"HSE06": 0.4, "DD-PBE0": 0.4, "r²SCAN": 0.4, "PBEsol": 0.39}, "η_in_HSE06": 0.66}, {"nucleus": "¹⁷O", "count": 2, "place_Å": "0.00 -4.21 3.22", "from_the_nearest_atom_with_the_most_spin_Å": 4.7, "neighbours": "6 Mg at 2.09 to 2.10 Å", "spin_on_each_atom": {"HSE06": 0.001, "DD-PBE0": 0.001, "r²SCAN": 0.001, "PBEsol": 0.002}, "isotropic_a_MHz": {"HSE06": -1.24, "DD-PBE0": -1.09, "r²SCAN": -1.91, "PBEsol": -10.4}, "core's_part_of_a_in_HSE06_MHz": 0.05, "axial_b_MHz": {"HSE06": -0.19, "DD-PBE0": -0.19, "r²SCAN": -0.2, "PBEsol": -0.14}, "principal_values_in_HSE06_MHz": [-1.62, -1.07, -1.04], "axis_of_b_in_HSE06": "0.00 0.79 -0.62", "quadrupole_coupling_eQVzz/h_MHz": {"HSE06": 0.16, "DD-PBE0": 0.17, "r²SCAN": 0.16, "PBEsol": 0.09}, "η_in_HSE06": 0.06}, {"nucleus": "²⁵Mg", "count": 2, "place_Å": "0.00 -2.11 3.22", "from_the_nearest_atom_with_the_most_spin_Å": 2.97, "neighbours": "6 O at 2.10 to 2.13 Å", "spin_on_each_atom": {"HSE06": 0.009, "DD-PBE0": 0.008, "r²SCAN": 0.009, "PBEsol": 0.01}, "spin_in_its_sphere_in_HSE06": {"d": 0.001}, "isotropic_a_MHz": {"HSE06": 0.58, "DD-PBE0": 0.68, "r²SCAN": 0.41, "PBEsol": -3.04}, "axial_b_MHz": {"HSE06": -0.21, "DD-PBE0": -0.2, "r²SCAN": -0.2, "PBEsol": -0.15}, "principal_values_in_HSE06_MHz": [0.8, 0.79, 0.16], "axis_of_b_in_HSE06": "0.00 -0.71 0.71", "quadrupole_coupling_eQVzz/h_MHz": {"HSE06": 1.18, "DD-PBE0": 1.21, "r²SCAN": 1.15, "PBEsol": 1.29}, "η_in_HSE06": 0.34}], "agreement_between_methods": {"about": "Each is against HSE06. The overlap is 1 − Σ|s − s′|/Σ(|s| + |s′|) over all atoms, and is 1 where their spins are the same. The counts and the mean are over the shells above that have a principal value of 5 MHz or more in HSE06, and the mean is of the changes' sizes, in the principal value whose axis lies nearest to that of HSE06's largest.", "DD-PBE0": {"overlap_of_the_atoms'_spins": 0.99, "shells_with_the_same_sign_of_a": "3 of 4", "same_strongest_shell": true, "mean_change_in_the_largest_principal_value_percent": 3}, "r²SCAN": {"overlap_of_the_atoms'_spins": 0.98, "shells_with_the_same_sign_of_a": "2 of 4", "same_strongest_shell": true, "mean_change_in_the_largest_principal_value_percent": 48}, "PBEsol": {"overlap_of_the_atoms'_spins": 0.71, "shells_with_the_same_sign_of_a": "2 of 4", "same_strongest_shell": false, "mean_change_in_the_largest_principal_value_percent": 165}}, "host_crystal": {"space_group": "Fm-3m", "primitive_cell_Å": ["2.1019 -2.1019 0.0000", "-2.1019 0.0000 -2.1019", "2.1019 2.1019 0.0000"], "supercell_matrix": [[1, 4, 5], [-1, -2, 3], [3, -2, -1]], "nearest_image_Å": 12.6}, "run_times": ["a rough start in PBEsol or PBEsol+U, an HSE06 relaxation, and the couplings in HSE06 and then in the three other methods, in VASP (160 atoms): 4,453 s on 16 vCPUs (AMD EPYC)."]}